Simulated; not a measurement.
{"formula": "Ba2PCl", "space_group": "R-3m", "property": "lattice thermal conductivity", "of": {"temperature_K": 300}, "method": {"name": "the phonons' Boltzmann equation with three-phonon, four-phonon and isotope scattering, and wave-like tunnelling between branches, on forces from r²SCAN+rVV10", "program": "The DFT code, phono3py 4.13 and FourPhonon 1.3, with our own scripts for the force constants", "known_error": "In our test of r²SCAN near 300 K on 44 crystals that are bonded in three dimensions, it lay typically 13% above single crystals' measured values and 50% above polycrystals', and one in ten was off by a factor of 2."}, "notes": ["The conductivity is a mean over directions, for the perfect lattice as it is at 0 K, whether or not that survives to this temperature.", "The force constants were fitted to the forces in 108 randomly displaced supercells, with Born charges found by perturbation theory with r²SCAN.", "The strongest bonds set the cubic forces' share, which says little of a loosely held atom.", "The carriers' medians are weighted by the heat that each mode carries, and that of the free path needn't be the product of the other two. These medians follow whichever modes still carry the heat, so more scattering can raise them.", "The carriers' speed along a direction is only its part that way, and the figures that name no direction are of the mean.", "Branches are counted from the lowest at each wavevector.", "The phonons' mesh has 3,249 wavevectors, and a listed mode's share of the heat is that of all its equivalent wavevectors together. The modes nearest Γ also stand for the longer waves that the mesh misses, so their shares, and those of the lowest frequencies, depend on the mesh.", "Tunnelling between branches is in the conductivity, and is left out of the shares of the heat and of the medians.", "The grains' walls are taken to scatter every phonon. The values by axis within one grain have the bulk crystal's tunnelling.", "Wavevectors q are in the reciprocal axes of the conventional cell.", "The remaining notes are on the crystal's structure and ground state.", "The gap in r²SCAN+rVV10 is typically 20 to 30% too narrow, by our tests."], "values": {"conductivity_W_per_m_K": 2.6, "conductivity_by_axis_W_per_m_K": {"a": 3.1, "b": 3.1, "c": 1.5}, "isotopically_pure_conductivity_W_per_m_K": 2.6, "conductivity_in_100_nm_grains_W_per_m_K": 2.1, "conductivity_by_axis_within_one_100_nm_grain_W_per_m_K": {"a": 2.6, "b": 2.6, "c": 1.2}, "frequency_below_which_heat_is_carried_in_100_nm_grains_cm-1": {"50%": 56, "90%": 99}, "percent_of_heat_by_the_lowest_three_branches_in_100_nm_grains": 77, "lattice_thermal_diffusivity_mm2_per_s": 2.3, "isochoric_heat_capacity_MJ_per_m3_K": 1.15, "heat_carriers": {"median_free_path_nm": 17, "median_speed_km_per_s": 1.7, "median_lifetime_ps": 9.0, "percent_of_heat_capacity_that_carries_half_the_heat": 5.5}, "heat_carriers_along_the_best_direction": {"median_speed_km_per_s": 1.4, "median_lifetime_ps": 8.9, "percent_of_heat_capacity_that_carries_half_the_heat": 3.3}, "heat_carriers_along_the_worst_direction": {"median_speed_km_per_s": 0.98, "median_lifetime_ps": 9.4, "percent_of_heat_capacity_that_carries_half_the_heat": 2.0}, "frequency_below_which_heat_is_carried_cm-1": {"50%": 53, "90%": 94}, "percent_of_heat_by_frequency_cm-1": {"0 to 20": 8, "20 to 40": 22, "40 to 60": 32, "60 to 80": 20, "80 to 100": 10, "100 to 120": 2, "120 to 140": 0, "140 to 160": 0, "160 to 180": 0, "180 to 200": 2, "over 200": 4}, "percent_of_heat_by_branch": {"1": 33, "2": 27, "3": 20, "4": 6, "5": 6, "6": 1, "7 to 12": 8}, "modes_that_carry_the_most_heat": [{"branch": 3, "at": "q = (1/19, 0, 0)", "equivalent_wavevectors": 6, "frequency_cm-1": 17, "speed_km_per_s": 4.0, "lifetime_ps": 18, "percent_of_heat": 1.0}, {"branch": 2, "at": "q = (2/19, 0, 1/3)", "equivalent_wavevectors": 6, "frequency_cm-1": 20, "speed_km_per_s": 1.9, "lifetime_ps": 110, "percent_of_heat": 1.0}, {"branch": 1, "at": "q = (1/19, 0, 1/3)", "equivalent_wavevectors": 6, "frequency_cm-1": 11, "speed_km_per_s": 1.8, "lifetime_ps": 88, "percent_of_heat": 1.0}, {"branch": 3, "at": "q = (0, 0, 1/3)", "equivalent_wavevectors": 2, "frequency_cm-1": 15, "speed_km_per_s": 3.0, "lifetime_ps": 59, "percent_of_heat": 0.9}, {"branch": 2, "at": "q = (1/19, 0, 0)", "equivalent_wavevectors": 6, "frequency_cm-1": 10, "speed_km_per_s": 2.4, "lifetime_ps": 43, "percent_of_heat": 0.9}, {"branch": 3, "at": "q = (1/19, 1/19, 0)", "equivalent_wavevectors": 6, "frequency_cm-1": 29, "speed_km_per_s": 3.8, "lifetime_ps": 18, "percent_of_heat": 0.8}, {"branch": 1, "at": "q = (0, 1/19, 1/3)", "equivalent_wavevectors": 6, "frequency_cm-1": 12, "speed_km_per_s": 1.9, "lifetime_ps": 57, "percent_of_heat": 0.7}, {"branch": 3, "at": "q = (1/19, 1/19, 1/3)", "equivalent_wavevectors": 12, "frequency_cm-1": 34, "speed_km_per_s": 3.6, "lifetime_ps": 9.8, "percent_of_heat": 0.7}], "heat_capacity_weighted_anharmonic_linewidth_percent_of_frequency": 3.0, "that_linewidth_without_four_phonon_scattering_percent": 1.7, "cubic_forces_at_classical_thermal_displacements_percent_of_harmonic": 20, "four_phonon_percent_of_heat_carrying_phonons_scattering": 14, "tunnelling_percent_of_conductivity": 3}, "structure": {"cell": {"a": 4.644, "c": 22.351}, "sites": [["Ba", "6c", 0, 0, 0.2579], ["P", "3a", 0, 0, 0], ["Cl", "3b", 0, 0, 0.5]], "relaxed_in": "r²SCAN+rVV10", "starting_structure": "a measured one from the Crystallography Open Database"}, "ground_state": {"method": "r²SCAN+rVV10", "program": "dft", "energy_above_hull_meV_per_atom": 0, "magnetic_order": "none"}, "notes_on_the_results": {"notes": ["The conductivity would be 20% higher without four-phonon scattering, and 2% lower in the relaxation-time approximation.", "Our own correction for the longest sound waves, which phono3py's mesh samples poorly, gives 3% of the conductivity.", "Tunnelling isn't calculated again for the mean values without four-phonon scattering, with one isotope of each element and in grains, but is held at 0.08 W/(m K).", "By the fitted force constants, the lowest optical mode at Γ is 76 cm⁻¹, moving the atoms mostly perpendicular to c, with 100% of its kinetic energy on Ba; and the lowest mode of the waves that double the cell, at q = (0, 0, 3/2), is 36 cm⁻¹, moving the atoms mostly perpendicular to c, with 92% of its kinetic energy on Ba. Under 40 cm⁻¹ the fit can be off by tens of cm⁻¹, and can hide a weak instability.", "A separate calculation of its harmonic spectrum, by frozen waves, found no imaginary mode at its own wavevectors."]}, "run_times": {"this_property": ["Drawing of randomly displaced supercells: 1 s on 4 vCPUs (AMD EPYC).", "r²SCAN+rVV10 single point, 60 runs: from 8 s (16 atoms, 2×2×2 k-mesh) to 23 s (24 atoms, 2×2×2 k-mesh) on 4 vCPUs (AMD EPYC), summing to 15 min.", "r²SCAN+rVV10 single point, 52 runs: from 8 s (28 atoms, 2×2×2 k-mesh) to 19 s (32 atoms, 2×2×2 k-mesh) on 16 vCPUs, summing to 9.7 min.", "r²SCAN DFPT permittivity and Born charges with their ground state (4 atoms, 196 k-points, further k-points of its own for the field's response): 16 s on 4 vCPUs (AMD EPYC).", "phono3py and FourPhonon, phonon Boltzmann transport with three-phonon scattering and randomly sampled four-phonon processes, after a fit of force constants to given forces (4 atoms, 3,249 three-phonon q-points): 1.9 min on 16 vCPUs (Intel Xeon).", "Together these used 4.1 vCPU-hours."]}}